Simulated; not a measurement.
{"formula": "Na3PaTi2Te6", "space_group": "C2/m", "property": "orbital make-up of the electronic states", "method": {"name": "r²SCAN+rVV10, with Löwdin's projections of the states", "program": "our DFT code", "known_error": "In our tests on 61 crystals, our DFT code and VASP agreed within 0.05 eV on a centre and 1 point on a share nine times in ten, but another choice of orbitals often changes a share by 10 to 60% of itself, and typically moves a centre by 0.1 eV, or by 0.3 for an early metal's d and 0.7 for a metal's p."}, "notes": ["Our DFT code projects the states on free atoms' orbitals, made orthogonal by Löwdin's method, and our own script averages over energy, so counts and shares are approximate.", "A shell's centre is the mean energy of the middle 80% of its filled states, over all its element's atoms, and its marks are the means around their 10% and 90% points. Its count includes its share of the bonds, so a formally empty shell has one too.", "Energies are from the Fermi level, and states are counted down to −12 eV, or −17 for Pa 6d, Ti 3d, Te 5s and Te 5p. A shell may have gaps between its marks, so its centre is a mean and needn't be a level. Weight in a distant band can pull a mark far out, and the centre too.", "In reality the 5f states of Pa are much changed by spin–orbit coupling and by correlation, which are left out, so their figures are only a rough guide.", "Densities of states are of both spins, and are converged to about 5%, except beside narrow peaks and in dips. Those at the Fermi level are averaged over about 0.1 eV, so beside a steep edge they take in its tail.", "The rest of the states lies in shells that aren't named, such as most elements' outer s, or in no orbital, as between the atoms. Most metals' empty p shells aren't projected on, so their neighbours' counts and shares take in part of that weight.", "The d shell of Pa is wide enough to take in part of the neighbours' states, so its weight in the filled states and at the Fermi level can be too high.", "These states are calculated without spin–orbit coupling, which would split Te 5p.", "The remaining notes are on the crystal's structure and ground state.", "Few compounds of Pa have been made, so a missing competing phase is likelier than usual.", "A partly filled 5f shell has several states in r²SCAN, and a calculation can end in one that is up to 0.1 eV per atom above the lowest, with another gap and another ranking of the magnetic orders. In our tests, r²SCAN's volumes for metals with moments on uranium, plutonium or americium ran from 6% too small to 15% too large.", "The ground state's moments on protactinium are the spins alone, without the orbital moments that spin–orbit coupling brings. The real moments on protactinium, and their order, may be quite different, and in many such metals they vanish.", "DFT can miss strong correlation in the 5f bands of protactinium, so the real states at the Fermi level may be quite different.", "r²SCAN+rVV10 can give a metal moments that are too large, or that the real one lacks, and can choose the wrong order."], "caution": "The crystal's structure or ground state is in some doubt; see the notes after the results.", "values": {"filled_shells": {"Pa 6d": {"electrons_per_atom": 2.8, "centre_eV": null, "lower_mark_eV": null, "upper_mark_eV": -1.7}, "Pa 5f": {"electrons_per_atom": 1.8, "centre_eV": -1.44, "lower_mark_eV": -3.3, "upper_mark_eV": -0.4}, "Ti 3d": {"electrons_per_atom": 2.8, "centre_eV": -1.7, "lower_mark_eV": -4.6, "upper_mark_eV": -0.3}, "Te 5s": {"electrons_per_atom": 1.7, "centre_eV": -11.56, "lower_mark_eV": -12.1, "upper_mark_eV": -10.3}, "Te 5p": {"electrons_per_atom": 4.7, "centre_eV": -3.18, "lower_mark_eV": -4.6, "upper_mark_eV": -2.0}}, "states_at_the_fermi_level_per_eV_per_atom": 0.11, "mean_states_per_eV_per_atom_in_ranges_from_the_fermi_level": {"−1.5 to 0 eV": 0.25, "−0.3 to 0 eV": 0.19, "0 to 0.3 eV": 0.48, "0 to 1.5 eV": 1.02}, "shares_at_the_fermi_level_percent": {"Ti 3d": 51, "Pa 5f": 37, "Te 5p": 7, "Pa 6d": 2, "the rest": 2}, "states_at_the_fermi_level_per_eV_per_atom_of_its_element": {"Pa 6d": 0.025, "Pa 5f": 0.49, "Ti 3d": 0.34, "Te 5s": 0.001, "Te 5p": 0.016}}, "structure": {"cell": {"a": 7.174, "b": 12.439, "c": 7.922, "beta": 107.51}, "sites": [["Na", "2a", 0, 0, 0], ["Na", "4g", 0, 0.3438, 0], ["Pa", "2d", 0, 0.5, 0.5], ["Ti", "4h", 0, 0.1795, 0.5], ["Te", "4i", 0.2186, 0, 0.7156], ["Te", "8j", 0.2458, 0.1736, 0.2695]], "relaxed_in": "r²SCAN+rVV10", "starting_structure": "a calculated one from the Alexandria database"}, "ground_state": {"method": "r²SCAN+rVV10", "program": "our DFT code", "energy_above_hull_meV_per_atom": 15, "magnetic_order": "ferromagnetic", "kind_of_order_is_decided_in_this_method": false}, "notes_on_the_results": {"notes": ["Part of Pa 6d lies far down, among the s bands, which pull its lower mark down to −11.6 eV, and can pull its centre too, which comes out at −4.34 eV, so neither is given as a value.", "Within 1.5 eV of the Fermi level the density of states, per eV and atom and averaged over about 0.1 eV, is highest (1.81) at +0.85 eV. It stays above half of that from +0.33 to +1.13 eV. Unaveraged, it is under 0.002, as in a gap or a very light band, from about −1.13 to −0.87 eV.", "The remaining notes are on the crystal's structure and ground state.", "The magnetic order is undecided, since the lowest states are too close to rank with confidence.", "The ground state's bands, in r²SCAN+rVV10, touch or overlap only slightly, and that functional can close a real gap."]}, "run_times": {"this_property": ["Our DFT code, r²SCAN+rVV10 single point with density of states (12 atoms, 180 k-points, 1,089-point k-mesh for the density of states, spin-polarised): 1.9 min on 16 vCPUs (AMD EPYC)."]}}